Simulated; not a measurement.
{"series": "recombinative desorption, as the site changes (reaction: H* + H* → H₂(g); crystal: Si; face: (001)-2×1; cover of the other sites: none; a guest atom: with one P atom just under the site)", "what_changes": "the site", "about": "These values are gathered from the members' own records, and the series may have further members that aren't given here. A pair of members is compared in the methods that have both. The methods disagree on it if two put it in opposite orders, each by more than any stated margin, and it's otherwise too close to tell if one is within that margin. Signs are counted likewise. A percentage is null where the mean size is within the margin. Agreement between methods doesn't show that they're right.", "quantities": [{"quantity": "the barrier from the lowest earlier minimum on the surface to the saddle, in eV", "methods_and_checks": ["Plane-wave PAW DFT on slabs in the DFT code, with no zero-point terms. A learned potential proposed the structures, r²SCAN+rVV10 converged them, and any other method is a single point on those. This sort of step missed our check against measurements. Against 6 measured barriers to the desorption of H₂ from Si, Ge and diamond, and of HCl and HBr from Ge, with zero-point terms added and the lowest of our mechanisms for each, r²SCAN+rVV10 was off by 0.33 eV on average (15% of their mean size), and too high in 4. On the same structures the error was 0.34 eV (15%) in HSE06-D3(BJ), 0.43 eV (19%) in rev-vdW-DF2, 0.49 eV (21%) in RPBE. Of 8 differences over 0.3 eV between those cases, r²SCAN+rVV10 had the right sign in 8, and was off by 0.63 eV (39%) on average. Most of the references rest on desorption peaks with an assumed prefactor, and are uncertain by about 15%. The largest misses, on diamond, are each for one mechanism. RPBE has no dispersion term, so can put a state that dispersion binds, as it does a large adsorbed molecule, far too high. The methods' agreement is therefore also counted without it."], "members": [{"member": "at neighbouring atoms of two dimers in one row (Si–H and Si–H)", "note": "Its own record lists a doubt. In one of its states a bare dimer is flat, and the methods disagree on what that costs. The program warned of one of its states in rev-vdW-DF2 and RPBE.", "r²SCAN+rVV10": 2.42, "HSE06-D3(BJ)": 2.45, "rev-vdW-DF2": 2.35, "RPBE": 2.4}, {"member": "at the two atoms of one dimer (Si–H and Si–H)", "r²SCAN+rVV10": 2.65, "HSE06-D3(BJ)": 2.61, "rev-vdW-DF2": 2.46, "RPBE": 2.47}], "agreement": {"margin": 0.03, "all methods but RPBE": {"on_each_member's_sign": {"agree": 2, "disagree": 0}, "on_each_pair's_order": {"agree": 1, "disagree": 0}}, "all methods": {"on_each_member's_sign": {"agree": 2, "disagree": 0}, "on_each_pair's_order": {"agree": 1, "disagree": 0}}, "HSE06-D3(BJ) against r²SCAN+rVV10": {"on_each_member's_sign": {"agree": 2, "disagree": 0}, "on_each_pair's_order": {"agree": 1, "disagree": 0}, "mean_difference": -0.005, "mean_absolute_difference_as_percent_of_the_mean_size": 1.4, "mean_absolute_difference_in_changes_between_members_as_percent_of_their_mean_size": 30.4}, "rev-vdW-DF2 against r²SCAN+rVV10": {"on_each_member's_sign": {"agree": 2, "disagree": 0}, "on_each_pair's_order": {"agree": 1, "disagree": 0}, "mean_difference": -0.13, "mean_absolute_difference_as_percent_of_the_mean_size": 5.1, "mean_absolute_difference_in_changes_between_members_as_percent_of_their_mean_size": 52.2}, "RPBE against r²SCAN+rVV10": {"on_each_member's_sign": {"agree": 2, "disagree": 0}, "on_each_pair's_order": {"agree": 1, "disagree": 0}, "mean_difference": -0.1, "mean_absolute_difference_as_percent_of_the_mean_size": 3.9, "mean_absolute_difference_in_changes_between_members_as_percent_of_their_mean_size": 69.6}}}, {"quantity": "the largest rise on the whole way from the reactants to the products, any desorption included, in eV", "methods_and_checks": ["Plane-wave PAW DFT on slabs in the DFT code, with no zero-point terms. A learned potential proposed the structures, r²SCAN+rVV10 converged them, and any other method is a single point on those. This sort of step missed our check against measurements. Against 6 measured barriers to the desorption of H₂ from Si, Ge and diamond, and of HCl and HBr from Ge, with zero-point terms added and the lowest of our mechanisms for each, r²SCAN+rVV10 was off by 0.33 eV on average (15% of their mean size), and too high in 4. On the same structures the error was 0.34 eV (15%) in HSE06-D3(BJ), 0.43 eV (19%) in rev-vdW-DF2, 0.49 eV (21%) in RPBE. Of 8 differences over 0.3 eV between those cases, r²SCAN+rVV10 had the right sign in 8, and was off by 0.63 eV (39%) on average. Most of the references rest on desorption peaks with an assumed prefactor, and are uncertain by about 15%. The largest misses, on diamond, are each for one mechanism. RPBE has no dispersion term, so can put a state that dispersion binds, as it does a large adsorbed molecule, far too high. The methods' agreement is therefore also counted without it."], "members": [{"member": "at neighbouring atoms of two dimers in one row (Si–H and Si–H)", "note": "Its own record lists a doubt. In one of its states a bare dimer is flat, and the methods disagree on what that costs. The program warned of one of its states in rev-vdW-DF2 and RPBE.", "r²SCAN+rVV10": 2.42, "HSE06-D3(BJ)": 2.45, "rev-vdW-DF2": 2.35, "RPBE": 2.4}, {"member": "at the two atoms of one dimer (Si–H and Si–H)", "r²SCAN+rVV10": 2.65, "HSE06-D3(BJ)": 2.61, "rev-vdW-DF2": 2.46, "RPBE": 2.47}], "agreement": {"margin": 0.03, "all methods but RPBE": {"on_each_member's_sign": {"agree": 2, "disagree": 0}, "on_each_pair's_order": {"agree": 1, "disagree": 0}}, "all methods": {"on_each_member's_sign": {"agree": 2, "disagree": 0}, "on_each_pair's_order": {"agree": 1, "disagree": 0}}, "HSE06-D3(BJ) against r²SCAN+rVV10": {"on_each_member's_sign": {"agree": 2, "disagree": 0}, "on_each_pair's_order": {"agree": 1, "disagree": 0}, "mean_difference": -0.005, "mean_absolute_difference_as_percent_of_the_mean_size": 1.4, "mean_absolute_difference_in_changes_between_members_as_percent_of_their_mean_size": 30.4}, "rev-vdW-DF2 against r²SCAN+rVV10": {"on_each_member's_sign": {"agree": 2, "disagree": 0}, "on_each_pair's_order": {"agree": 1, "disagree": 0}, "mean_difference": -0.13, "mean_absolute_difference_as_percent_of_the_mean_size": 5.1, "mean_absolute_difference_in_changes_between_members_as_percent_of_their_mean_size": 52.2}, "RPBE against r²SCAN+rVV10": {"on_each_member's_sign": {"agree": 2, "disagree": 0}, "on_each_pair's_order": {"agree": 1, "disagree": 0}, "mean_difference": -0.1, "mean_absolute_difference_as_percent_of_the_mean_size": 3.9, "mean_absolute_difference_in_changes_between_members_as_percent_of_their_mean_size": 69.6}}}, {"quantity": "the reaction energy, in eV", "methods_and_checks": ["Plane-wave PAW DFT on slabs in the DFT code, with no zero-point terms. A learned potential proposed the structures, r²SCAN+rVV10 converged them, and any other method is a single point on those. This sort of step missed our check against measurements. Against 6 measured barriers to the desorption of H₂ from Si, Ge and diamond, and of HCl and HBr from Ge, with zero-point terms added and the lowest of our mechanisms for each, r²SCAN+rVV10 was off by 0.33 eV on average (15% of their mean size), and too high in 4. On the same structures the error was 0.34 eV (15%) in HSE06-D3(BJ), 0.43 eV (19%) in rev-vdW-DF2, 0.49 eV (21%) in RPBE. Of 8 differences over 0.3 eV between those cases, r²SCAN+rVV10 had the right sign in 8, and was off by 0.63 eV (39%) on average. Most of the references rest on desorption peaks with an assumed prefactor, and are uncertain by about 15%. The largest misses, on diamond, are each for one mechanism. RPBE has no dispersion term, so can put a state that dispersion binds, as it does a large adsorbed molecule, far too high. The methods' agreement is therefore also counted without it."], "members": [{"member": "at neighbouring atoms of two dimers in one row (Si–H and Si–H)", "note": "Its own record lists a doubt. In one of its states a bare dimer is flat, and the methods disagree on what that costs. The program warned of one of its states in HSE06-D3(BJ).", "r²SCAN+rVV10": 2.06, "HSE06-D3(BJ)": 2.06, "rev-vdW-DF2": 1.75, "RPBE": 1.62}, {"member": "at the two atoms of one dimer (Si–H and Si–H)", "note": "The program warned of one of its states in HSE06-D3(BJ).", "r²SCAN+rVV10": 2.15, "HSE06-D3(BJ)": 2.15, "rev-vdW-DF2": 1.83, "RPBE": 1.69}], "agreement": {"margin": 0.03, "all methods but RPBE": {"on_each_member's_sign": {"agree": 2, "disagree": 0}, "on_each_pair's_order": {"agree": 1, "disagree": 0}}, "all methods": {"on_each_member's_sign": {"agree": 2, "disagree": 0}, "on_each_pair's_order": {"agree": 1, "disagree": 0}}, "HSE06-D3(BJ) against r²SCAN+rVV10": {"on_each_member's_sign": {"agree": 2, "disagree": 0}, "on_each_pair's_order": {"agree": 1, "disagree": 0}, "mean_difference": 0.0, "mean_absolute_difference_as_percent_of_the_mean_size": 0.0, "mean_absolute_difference_in_changes_between_members_as_percent_of_their_mean_size": 0.0}, "rev-vdW-DF2 against r²SCAN+rVV10": {"on_each_member's_sign": {"agree": 2, "disagree": 0}, "on_each_pair's_order": {"agree": 1, "disagree": 0}, "mean_difference": -0.315, "mean_absolute_difference_as_percent_of_the_mean_size": 15.0, "mean_absolute_difference_in_changes_between_members_as_percent_of_their_mean_size": 11.1}, "RPBE against r²SCAN+rVV10": {"on_each_member's_sign": {"agree": 2, "disagree": 0}, "on_each_pair's_order": {"agree": 1, "disagree": 0}, "mean_difference": -0.45, "mean_absolute_difference_as_percent_of_the_mean_size": 21.4, "mean_absolute_difference_in_changes_between_members_as_percent_of_their_mean_size": 22.2}}}]}